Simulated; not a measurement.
{"formula": "RbCuPaSe3", "space_group": "Cmcm", "property": "refractive index and optical absorption", "method": {"name": "r²SCAN+rVV10 by independent particles, moved to HSE06's gap, without excitons, local fields, phonons or spin–orbit coupling", "program": "dft", "known_error": "We have no test on magnets, and in our tests on 54 other crystals with direct gaps over 1.2 eV, it missed the refractive index measured below the gap by 3% on average."}, "notes": ["Spin–orbit coupling, which is left out, splits a partly filled f shell, and may change the gap and this spectrum markedly.", "The onsets share the error of HSE06's gap. We have no test on such magnets, and in our tests on four magnetic dioxides of actinides HSE06 missed the measured gap by 0.3 eV on average.", "The remaining notes are on the crystal's structure and ground state.", "Few compounds of Pa have been made, so a missing competing phase is likelier than usual.", "A partly filled 5f shell has several states in r²SCAN, and a calculation can end in one that is up to 0.1 eV per atom above the lowest, with another gap and another ranking of the magnetic orders.", "r²SCAN puts the filled 5f levels of protactinium too high and the empty ones too low, so the real gap may be much wider than r²SCAN's.", "With spin–orbit coupling a gap in r²SCAN+rVV10 is usually too narrow, so it needn't be nearer the real one than the gap without.", "r²SCAN+rVV10 can choose the wrong magnetic order, or give one to a crystal that really has none."], "caution": "Some of these results are doubtful; see the notes after them.", "values": {"refractive_index_at_long_wavelengths": 2.35, "electronic_permittivity": 5.53, "refractive_index_at_589_nm": 2.54, "refractive_index_at_589_nm_by_polarisation": {"along a": 2.62, "along b": 2.3, "along c": 2.68}, "birefringence_at_long_wavelengths": 0.233, "birefringence_at_589_nm": 0.374, "abbe_number": null, "onset_of_direct_absorption_at_1_per_μm_eV": 2.21, "onset_above_band_gap_eV": 0.1, "onset_of_direct_absorption_at_10_per_μm_eV": 3.74, "direct_absorption_at_589_nm_per_μm": 0, "efficiency_of_an_ideal_solar_cell_0.5_μm_thick_by_direct_absorption_percent": 15.6}, "structure": {"cell": {"a": 4.157, "b": 14.846, "c": 10.775}, "sites": [["Rb", "4c", 0, 0.2565, 0.25], ["Cu", "4c", 0, 0.5337, 0.25], ["Pa", "4a", 0, 0, 0], ["Se", "4c", 0, 0.9384, 0.25], ["Se", "8f", 0, 0.3745, 0.5625]], "relaxed_in": "r²SCAN+rVV10", "starting_structure": "a calculated one from the Open Quantum Materials Database"}, "ground_state": {"method": "r²SCAN+rVV10", "program": "dft", "energy_above_hull_meV_per_atom": 0, "magnetic_order": "antiferromagnetic"}, "notes_on_the_results": {"notes": ["Every transition is moved up by 1.36 eV, which makes the least direct gap 2.14 eV, as in HSE06. The band gap in HSE06 is 2.11 eV, and without phonons nothing is absorbed between the two.", "The transition across r²SCAN+rVV10's least direct gap is forbidden or nearly so: its Kane energy 2|p|²/m is under 0.01 eV. The first transition at that point whose mean Kane energy is 1 eV or more lies 2.45 eV higher.", "Some polarisation reaches 1 per μm at 2.15 eV, and at 2.77 eV all of them do, a spread of 0.62 eV. By axis, it is first reached at 2.21 eV along a, 2.77 eV along b and 2.15 eV along c. In between, the strongest absorption falls back to 1.5 per μm, at 2.22 eV.", "Up to 9 eV, the mean ε₂, smoothed by 0.1 eV, has peaks of 0.68 at 2.4 eV, 6.4 at 4.7 eV and 6.1 at 6.7 eV.", "The mean index rises by 0.0018 from 656 to 486 nm, for an Abbe number of 855.1, which doesn't count, since the crystal absorbs at or near those wavelengths.", "Sunlight (AM1.5G) offers 12.3 mA/cm² above the band gap of 2.11 eV, of which a film 500 nm thick on a mirror, with no reflection at its front, absorbs 9.4. With only the radiative loss of a perfect absorber with that gap, a film's efficiency would be 15.6%. That is as uncertain as the absorption near the edge.", "The shift exceeds the gap that it corrects, so the strength of the absorption near the edge is uncertain. Where that absorption is strong, the index is uncertain too, even at long wavelengths. In a magnet one shift for all transitions is crude, and those within an ion's own shell, which colour many such crystals, are missing. With Pa, spin–orbit coupling could lower the edge by anything from almost nothing to about 1.2 eV, and no value from this spectrum is corrected for that. If p, d or f levels of Pa form a band edge, spin–orbit coupling mixes them, which can brighten a weak or forbidden transition, though not one that parity forbids, and can shrink the spread between polarisations. r²SCAN+rVV10 misplaces the f levels of Pa, so the transitions from or to them are unreliable.", "The remaining notes are on the crystal's structure and ground state.", "The ground state's moments on protactinium are the spins alone, without the orbital moments that spin–orbit coupling brings. The real moments on protactinium, and their order, may be quite different, or they may vanish.", "The ground state's band edges weren't searched for again with spin–orbit coupling, so its gap with that may be too wide."]}, "run_times": {"this_property": ["HSE06 single point with band energies, 2 runs (24 atoms, 12 k-points, bands at 9 k-points, spin-polarised): 15 to 23 min each on 32 vCPUs (Intel Xeon).", "PBEsol+U single point, 2 runs (24 atoms, 4 k-points, spin-polarised): 32 s to 12 min each on 4 vCPUs (Intel Xeon).", "PBEsol+U search for the lowest filling of the orbitals (24 atoms, 4 k-points, spin-polarised, light settings): 5.5 min on 4 vCPUs (Intel Xeon).", "r²SCAN+rVV10 single point with independent-particle optics, 2 runs (24 atoms, 60 k-points, spin-polarised): 19 min (1 k-point for the optics, 85 empty bands) and 69 min (166 empty bands, k·p interpolation between the k-points) on 16 vCPUs.", "Together these used 44 vCPU-hours."]}}